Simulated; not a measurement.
{"series": "On fluorinated monoclinic HfO₂(-111), with 18.3 F per nm², a reagent hands one Cl to one Hf atom, and leaves with one of the surface's halogen atoms", "what_changes": "the reagent", "about": "These values are gathered from the members' own records, and the series may have further members that aren't given here. A pair of members is compared in the methods that have both. The methods disagree on it if two put it in opposite orders, each by more than any stated margin, and it's otherwise too close to tell if one is within that margin. Signs are counted likewise. A percentage is null where the mean size is within the margin. Agreement between methods doesn't show that they're right.", "quantities": [{"quantity": "the barrier from the lowest earlier minimum on the surface to the saddle, in eV", "methods_and_checks": ["A model of a step in thermal atomic layer etching. Materials and reagents are varied systematically, so this pair needn't be a known or workable etch. A star marks what is bound to the surface. Each gas is the one written molecule, though some would condense or form dimers, as those of Al and Ga do strongly. Plane-wave PAW DFT on slabs in the DFT code, with no zero-point terms. A learned potential proposed the structures, r²SCAN+rVV10 converged them, and any other method is a single point on those. This sort missed our check against the temperatures at which chlorosilanes begin to exchange Cl for F on fluoride powders, which tests only an order. Over 14 cases, the path's highest point over the free reagent in r²SCAN+rVV10 put 16 of 22 like pairs (73%) in the measured order, where the mark was 75% and chance gives 50%. No other reagent or sort of surface was tested. Si(CH₃)₄, which doesn't react, lay above SiCl₄ on 5 of the 5 fluorides that have both values, where the mark was 5 of 6. No single step's measured barrier was found. RPBE has no dispersion term, so can put a state that dispersion binds, as it does a large adsorbed molecule, far too high. The methods' agreement is therefore also counted without it. A search with twice the effort and another seed led DFT to a highest saddle or a product over 0.1 eV lower in 8 of 28 repeated cases (by up to 1.19 eV), and to another sort of outcome in 3. On bare oxides alone, it found a lower one in 4 of 7. "], "members": [{"member": "AlCl(CH₃)₂", "note": "F* + AlCl(CH₃)₂ → Cl* + AlF(CH₃)₂. Al goes to a bridging F that isn't bonded to that Hf atom. In r²SCAN+rVV10 this path's own products lie 0.8 eV above the saddle. In r²SCAN+rVV10 another proposed path, which the kept run didn't follow, has a saddle 0.6 eV lower. Once the gas had left, the ligand moved to another atom. It's on the prepared surface, which can rebuild to a lower form. Its own record lists a doubt. ", "r²SCAN+rVV10": 0.75, "HSE06-D3(BJ)": 0.86, "rev-vdW-DF2": 0.75, "RPBE": 0.92, "ωB97M-V": 0.71}, {"member": "AlCl₂(CH₃)", "note": "No reliable value was found."}, {"member": "AlCl₃", "note": "F* + AlCl₃ → Cl* + AlFCl₂. Al goes to a bridging F of the same Hf atom. It's on the prepared surface, which can rebuild to a lower form. The path rises with no saddle."}, {"member": "BCl₃", "note": "No reliable value was found."}, {"member": "CCl₄", "note": "F* + CCl₄ → Cl* + CFCl₃. C goes to a terminal F of the same Hf atom. On its way CCl₃ is held as a cation, with a Bader charge of +0.9. In r²SCAN+rVV10 this path's own products lie 0.5 eV above the saddle. In r²SCAN+rVV10 another proposed path, which wasn't followed, has a saddle 0.2 eV lower. It's on the prepared surface, which can rebuild to a lower form. Its own record lists a doubt.", "r²SCAN+rVV10": 1.02, "HSE06-D3(BJ)": 1.16, "rev-vdW-DF2": 1.1, "RPBE": 1.73, "ωB97M-V": 1.11}, {"member": "GaCl₃", "note": "F* + GaCl₃ → Cl* + GaFCl₂. Ga goes to a bridging F that isn't bonded to that Hf atom. The Ga–F bond is already made at the path's start, and its forming may have a barrier. The path starts after a move of one of the surface's F, whose barrier is unknown. In r²SCAN+rVV10 this path's own products lie 1.1 eV above the saddle. It's on the prepared surface, which can rebuild to a lower form. Its own record lists a doubt.", "r²SCAN+rVV10": 0.71, "HSE06-D3(BJ)": 0.7, "rev-vdW-DF2": 0.73, "RPBE": 0.84, "ωB97M-V": 0.73}, {"member": "GeCl₄", "note": "F* + GeCl₄ → Cl* + GeFCl₃. Ge goes to a terminal F of the same Hf atom. In r²SCAN+rVV10 this path's own products lie 0.8 eV above the saddle. It's on the prepared surface, which can rebuild to a lower form. Its own record lists a doubt.", "r²SCAN+rVV10": 1.05, "HSE06-D3(BJ)": 1.15, "rev-vdW-DF2": 1.12, "RPBE": 1.59, "ωB97M-V": 1.04}, {"member": "HCl", "note": "F* + HCl → Cl* + HF. H goes to a terminal F that isn't bonded to that Hf atom. Once the gas had left, the ligand moved to another atom. It's on the prepared surface, which can rebuild to a lower form. The path rises with no saddle."}, {"member": "NbCl₅", "note": "F* + NbCl₅ → Cl* + NbFCl₄. Nb goes to a bridging F of the same Hf atom. The path starts after a move of one of the surface's F, whose barrier is unknown. In r²SCAN+rVV10 this path's own products lie 0.8 eV above the saddle. It's on the prepared surface, which can rebuild to a lower form. Its own record lists a doubt.", "r²SCAN+rVV10": 0.72, "HSE06-D3(BJ)": 0.73, "rev-vdW-DF2": 0.74, "RPBE": 0.96, "ωB97M-V": 0.72}, {"member": "PCl₃", "note": "F* + PCl₃ → Cl* + PFCl₂. P goes to a terminal F of the same Hf atom. It's on the prepared surface, which can rebuild to a lower form. Its own record lists a doubt.", "r²SCAN+rVV10": 1.51, "HSE06-D3(BJ)": 1.68, "rev-vdW-DF2": 1.33, "RPBE": 1.4, "ωB97M-V": 1.56}, {"member": "SOCl₂", "note": "F* + SOCl₂ → Cl* + SOFCl. S goes to a bridging F that isn't bonded to that Hf atom. The path starts after a move of one of the surface's F, whose barrier is unknown. In r²SCAN+rVV10 this path's own products lie 0.2 eV above the saddle. No path was converged up to one of its minima, so a higher saddle may lie there. It's on the prepared surface, which can rebuild to a lower form. Its own record lists a doubt. It counts from the gas bound at another site.", "r²SCAN+rVV10": 0.96, "HSE06-D3(BJ)": 0.98, "rev-vdW-DF2": 0.72, "RPBE": 0.51, "ωB97M-V": 1.07}, {"member": "SiCl(CH₃)₃", "note": "F* + SiCl(CH₃)₃ → Cl* + SiF(CH₃)₃. Si goes to a terminal F of the same Hf atom. In r²SCAN+rVV10 this path's own products lie 0.4 eV above the saddle. It's on the prepared surface, which can rebuild to a lower form. Its own record lists a doubt.", "r²SCAN+rVV10": 1.11, "HSE06-D3(BJ)": 1.18, "rev-vdW-DF2": 1.07, "RPBE": 1.36, "ωB97M-V": 1.08}, {"member": "SiCl₂(CH₃)₂", "note": "F* + SiCl₂(CH₃)₂ → Cl* + SiFCl(CH₃)₂. Si goes to a terminal F of the same Hf atom. In r²SCAN+rVV10 this path's own products lie 0.4 eV above the saddle. It's on the prepared surface, which can rebuild to a lower form. Its own record lists a doubt.", "r²SCAN+rVV10": 1.04, "HSE06-D3(BJ)": 1.14, "rev-vdW-DF2": 1.05, "RPBE": 1.45, "ωB97M-V": 0.99}, {"member": "SiCl₃(CH₃)", "note": "F* + SiCl₃(CH₃) → Cl* + SiFCl₂(CH₃). Si goes to a terminal F of the same Hf atom. In r²SCAN+rVV10 this path's own products lie 0.2 eV above the saddle. It's on the prepared surface, which can rebuild to a lower form. Its own record lists a doubt.", "r²SCAN+rVV10": 1.04, "HSE06-D3(BJ)": 1.11, "rev-vdW-DF2": 1.08, "RPBE": 1.56, "ωB97M-V": 1.03}, {"member": "SiCl₄", "note": "F* + SiCl₄ → Cl* + SiFCl₃. Si goes to a terminal F of the same Hf atom. It's on the prepared surface, which can rebuild to a lower form. Its own record lists a doubt.", "r²SCAN+rVV10": 1.12, "HSE06-D3(BJ)": 1.17, "rev-vdW-DF2": 1.16, "RPBE": 1.64, "ωB97M-V": 1.1}, {"member": "SiFCl₃", "note": "F* + SiFCl₃ → Cl* + SiF₂Cl₂. Si goes to a terminal F of the same Hf atom. In r²SCAN+rVV10 this path's own products lie 0.2 eV above the saddle. It's on the prepared surface, which can rebuild to a lower form. Its own record lists a doubt. It counts from the gas bound at another site.", "r²SCAN+rVV10": 1.13, "HSE06-D3(BJ)": 1.16, "rev-vdW-DF2": 1.09, "RPBE": 1.25, "ωB97M-V": 1.13}, {"member": "SiF₂Cl₂", "note": "F* + SiF₂Cl₂ → Cl* + SiF₃Cl. Si goes to a terminal F of the same Hf atom. In r²SCAN+rVV10 this path's own products lie 0.2 eV above the saddle. It's on the prepared surface, which can rebuild to a lower form. Its own record lists a doubt. It counts from the gas bound at another site.", "r²SCAN+rVV10": 1.08, "HSE06-D3(BJ)": 1.1, "rev-vdW-DF2": 1.05, "RPBE": 1.21, "ωB97M-V": 1.08}, {"member": "SiHCl(CH₃)₂", "note": "F* + SiHCl(CH₃)₂ → Cl* + SiHF(CH₃)₂. Si goes to a terminal F of the same Hf atom. In r²SCAN+rVV10 this path's own products lie 0.5 eV above the saddle. It's on the prepared surface, which can rebuild to a lower form. Its own record lists a doubt.", "r²SCAN+rVV10": 1.1, "HSE06-D3(BJ)": 1.18, "rev-vdW-DF2": 1.07, "RPBE": 1.22, "ωB97M-V": 1.05}, {"member": "SnCl₂", "note": "F* + SnCl₂ → Cl* + SnFCl. Sn goes to a bridging F of the same Hf atom. In r²SCAN+rVV10 this path's own products lie 2.6 eV above the saddle. In r²SCAN+rVV10 another proposed path, which wasn't followed, has a saddle 0.5 eV lower. It's on the prepared surface, which can rebuild to a lower form. Its path ends far above the lowest product."}, {"member": "SnCl₄", "note": "F* + SnCl₄ → Cl* + SnFCl₃. Sn goes to a bridging F that isn't bonded to that Hf atom. The path starts after a move of one of the surface's F, whose barrier is unknown. In r²SCAN+rVV10 this path's own products lie 0.5 eV above the saddle. In r²SCAN+rVV10 another proposed path, which the kept run didn't follow, has a saddle 0.2 eV lower. It's on the prepared surface, which can rebuild to a lower form. Its path's highest saddle is another motion's."}, {"member": "TiCl₄", "note": "F* + TiCl₄ → Cl* + TiFCl₃. Ti goes to a bridging F that isn't bonded to that Hf atom. The path starts after a move of one of the surface's F, whose barrier is unknown. In r²SCAN+rVV10 this path's own products lie 0.4 eV above the saddle. No path was converged up to one of its minima, so a higher saddle may lie there. Once the gas had left, the ligand moved to another atom. It's on the prepared surface, which can rebuild to a lower form. Its path's highest saddle is another motion's."}], "agreement": {"margin": 0.03, "all methods but RPBE": {"on_each_member's_sign": {"agree": 14, "disagree": 0}, "on_each_pair's_order": {"agree": 44, "disagree": 8, "too_close_to_tell": 39}}, "all methods": {"on_each_member's_sign": {"agree": 14, "disagree": 0}, "on_each_pair's_order": {"agree": 39, "disagree": 29, "too_close_to_tell": 23}}, "HSE06-D3(BJ) against r²SCAN+rVV10": {"on_each_member's_sign": {"agree": 14, "disagree": 0}, "on_each_pair's_order": {"agree": 61, "disagree": 2, "too_close_to_tell": 28}, "mean_difference": 0.0686, "mean_absolute_difference_as_percent_of_the_mean_size": 6.8, "mean_absolute_difference_in_changes_between_members_as_percent_of_their_mean_size": 28.2}, "rev-vdW-DF2 against r²SCAN+rVV10": {"on_each_member's_sign": {"agree": 14, "disagree": 0}, "on_each_pair's_order": {"agree": 56, "disagree": 3, "too_close_to_tell": 32}, "mean_difference": -0.02, "mean_absolute_difference_as_percent_of_the_mean_size": 5.9, "mean_absolute_difference_in_changes_between_members_as_percent_of_their_mean_size": 43.4}, "ωB97M-V against r²SCAN+rVV10": {"on_each_member's_sign": {"agree": 14, "disagree": 0}, "on_each_pair's_order": {"agree": 58, "disagree": 3, "too_close_to_tell": 30}, "mean_difference": 0.00429, "mean_absolute_difference_as_percent_of_the_mean_size": 3.3, "mean_absolute_difference_in_changes_between_members_as_percent_of_their_mean_size": 24.8}, "RPBE against r²SCAN+rVV10": {"on_each_member's_sign": {"agree": 14, "disagree": 0}, "on_each_pair's_order": {"agree": 50, "disagree": 24, "too_close_to_tell": 17}, "mean_difference": 0.236, "mean_absolute_difference_as_percent_of_the_mean_size": 30.8, "mean_absolute_difference_in_changes_between_members_as_percent_of_their_mean_size": 153.7}}}, {"quantity": "the largest rise on the whole way from the reactants to the products, any desorption included, in eV", "methods_and_checks": ["A model of a step in thermal atomic layer etching. Materials and reagents are varied systematically, so this pair needn't be a known or workable etch. A star marks what is bound to the surface. Each gas is the one written molecule, though some would condense or form dimers, as those of Al and Ga do strongly. Plane-wave PAW DFT on slabs in the DFT code, with no zero-point terms. A learned potential proposed the structures, r²SCAN+rVV10 converged them, and any other method is a single point on those. This sort missed our check against the temperatures at which chlorosilanes begin to exchange Cl for F on fluoride powders, which tests only an order. Over 14 cases, the path's highest point over the free reagent in r²SCAN+rVV10 put 16 of 22 like pairs (73%) in the measured order, where the mark was 75% and chance gives 50%. No other reagent or sort of surface was tested. Si(CH₃)₄, which doesn't react, lay above SiCl₄ on 5 of the 5 fluorides that have both values, where the mark was 5 of 6. No single step's measured barrier was found. RPBE has no dispersion term, so can put a state that dispersion binds, as it does a large adsorbed molecule, far too high. The methods' agreement is therefore also counted without it. A search with twice the effort and another seed led DFT to a highest saddle or a product over 0.1 eV lower in 8 of 28 repeated cases (by up to 1.19 eV), and to another sort of outcome in 3. On bare oxides alone, it found a lower one in 4 of 7. "], "members": [{"member": "AlCl(CH₃)₂", "note": "F* + AlCl(CH₃)₂ → Cl* + AlF(CH₃)₂. Al goes to a bridging F that isn't bonded to that Hf atom. In r²SCAN+rVV10 this path's own products lie 0.8 eV above the saddle. In r²SCAN+rVV10 another proposed path, which the kept run didn't follow, has a saddle 0.6 eV lower. Once the gas had left, the ligand moved to another atom. It's on the prepared surface, which can rebuild to a lower form. In r²SCAN+rVV10 it is the leaving molecule's desorption (with any later settling of the surface), after the exchange, from the most strongly bound state that a separate search found, into which no path was calculated. Along the path alone it's 1.59 eV. Its own record lists a doubt. ", "r²SCAN+rVV10": 1.85, "HSE06-D3(BJ)": 1.82, "rev-vdW-DF2": 1.46, "RPBE": 0.93, "ωB97M-V": 1.87}, {"member": "AlCl₂(CH₃)", "note": "F* + AlCl₂(CH₃) → Cl* + AlFCl(CH₃). Al goes to a bridging F of the same Hf atom. In r²SCAN+rVV10 this path's own products lie 0.4 eV above the saddle. No path was converged up to one of its minima, so a higher saddle may lie there. In r²SCAN+rVV10 another proposed path, which wasn't followed, has a saddle 0.7 eV lower. It's on the prepared surface, which can rebuild to a lower form. Its rise runs up to a product that has a lower form."}, {"member": "AlCl₃", "note": "F* + AlCl₃ → Cl* + AlFCl₂. Al goes to a bridging F of the same Hf atom. The path was followed only to where the leaving halogen is still bonded to the surface, so a saddle may follow, and the rise may be larger. It's on the prepared surface, which can rebuild to a lower form. In r²SCAN+rVV10 it is the leaving molecule's desorption (with any later settling of the surface), after the exchange, from the most strongly bound state that a separate search found, into which no path was calculated. Along the path alone it's 1.64 eV. No saddle was found on its path. Its own record lists a doubt.", "r²SCAN+rVV10": 2.0, "HSE06-D3(BJ)": 2.01, "rev-vdW-DF2": 1.59, "RPBE": 0.47, "ωB97M-V": 2.01}, {"member": "BCl₃", "note": "F* + BCl₃ → Cl* + BFCl₂. B goes to a terminal F of the same Hf atom. In r²SCAN+rVV10 this path's own products lie 0.6 eV above the saddle. It's on the prepared surface, which can rebuild to a lower form. Its path ends far above the lowest product."}, {"member": "CCl₄", "note": "F* + CCl₄ → Cl* + CFCl₃. C goes to a terminal F of the same Hf atom. On its way CCl₃ is held as a cation, with a Bader charge of +0.9. In r²SCAN+rVV10 this path's own products lie 0.5 eV above the saddle. In r²SCAN+rVV10 another proposed path, which wasn't followed, has a saddle 0.2 eV lower. It's on the prepared surface, which can rebuild to a lower form. Its path ends far above the lowest product."}, {"member": "GaCl₃", "note": "F* + GaCl₃ → Cl* + GaFCl₂. Ga goes to a bridging F that isn't bonded to that Hf atom. The Ga–F bond is already made at the path's start, and its forming may have a barrier. The path starts after a move of one of the surface's F, whose barrier is unknown. In r²SCAN+rVV10 this path's own products lie 1.1 eV above the saddle. It's on the prepared surface, which can rebuild to a lower form. Its own record lists a doubt.", "r²SCAN+rVV10": 1.77, "HSE06-D3(BJ)": 1.75, "rev-vdW-DF2": 1.4, "RPBE": 1.24, "ωB97M-V": 1.78}, {"member": "GeCl₄", "note": "F* + GeCl₄ → Cl* + GeFCl₃. Ge goes to a terminal F of the same Hf atom. In r²SCAN+rVV10 this path's own products lie 0.8 eV above the saddle. It's on the prepared surface, which can rebuild to a lower form. Its path ends far above the lowest product."}, {"member": "HCl", "note": "F* + HCl → Cl* + HF. H goes to a terminal F that isn't bonded to that Hf atom. Once the gas had left, the ligand moved to another atom. The path was followed only to where the leaving halogen is still bonded to the surface, so a saddle may follow, and the rise may be larger. It's on the prepared surface, which can rebuild to a lower form. No saddle was found on its path. Its own record lists a doubt.", "r²SCAN+rVV10": 0.86, "HSE06-D3(BJ)": 0.68, "rev-vdW-DF2": 0.73, "RPBE": 0.64, "ωB97M-V": 0.77}, {"member": "NbCl₅", "note": "F* + NbCl₅ → Cl* + NbFCl₄. Nb goes to a bridging F of the same Hf atom. The path starts after a move of one of the surface's F, whose barrier is unknown. In r²SCAN+rVV10 this path's own products lie 0.8 eV above the saddle. It's on the prepared surface, which can rebuild to a lower form. Its path ends far above the lowest product."}, {"member": "PCl₃", "note": "F* + PCl₃ → Cl* + PFCl₂. P goes to a terminal F of the same Hf atom. It's on the prepared surface, which can rebuild to a lower form. Its path ends far above the lowest product."}, {"member": "SOCl₂", "note": "F* + SOCl₂ → Cl* + SOFCl. S goes to a bridging F that isn't bonded to that Hf atom. The path starts after a move of one of the surface's F, whose barrier is unknown. In r²SCAN+rVV10 this path's own products lie 0.2 eV above the saddle. No path was converged up to one of its minima, so a higher saddle may lie there. It's on the prepared surface, which can rebuild to a lower form. Its own record lists a doubt. It counts from the gas bound at another site.", "r²SCAN+rVV10": 1.12, "HSE06-D3(BJ)": 1.08, "rev-vdW-DF2": 0.93, "RPBE": 0.95, "ωB97M-V": 1.11}, {"member": "SiCl(CH₃)₃", "note": "F* + SiCl(CH₃)₃ → Cl* + SiF(CH₃)₃. Si goes to a terminal F of the same Hf atom. In r²SCAN+rVV10 this path's own products lie 0.4 eV above the saddle. It's on the prepared surface, which can rebuild to a lower form. Its path ends far above the lowest product."}, {"member": "SiCl₂(CH₃)₂", "note": "F* + SiCl₂(CH₃)₂ → Cl* + SiFCl(CH₃)₂. Si goes to a terminal F of the same Hf atom. In r²SCAN+rVV10 this path's own products lie 0.4 eV above the saddle. It's on the prepared surface, which can rebuild to a lower form. Its path ends far above the lowest product."}, {"member": "SiCl₃(CH₃)", "note": "F* + SiCl₃(CH₃) → Cl* + SiFCl₂(CH₃). Si goes to a terminal F of the same Hf atom. In r²SCAN+rVV10 this path's own products lie 0.2 eV above the saddle. It's on the prepared surface, which can rebuild to a lower form. Its path ends far above the lowest product."}, {"member": "SiCl₄", "note": "F* + SiCl₄ → Cl* + SiFCl₃. Si goes to a terminal F of the same Hf atom. It's on the prepared surface, which can rebuild to a lower form. Its path ends far above the lowest product."}, {"member": "SiFCl₃", "note": "F* + SiFCl₃ → Cl* + SiF₂Cl₂. Si goes to a terminal F of the same Hf atom. In r²SCAN+rVV10 this path's own products lie 0.2 eV above the saddle. It's on the prepared surface, which can rebuild to a lower form. Its path ends far above the lowest product."}, {"member": "SiF₂Cl₂", "note": "F* + SiF₂Cl₂ → Cl* + SiF₃Cl. Si goes to a terminal F of the same Hf atom. In r²SCAN+rVV10 this path's own products lie 0.2 eV above the saddle. It's on the prepared surface, which can rebuild to a lower form. Its path ends far above the lowest product."}, {"member": "SiHCl(CH₃)₂", "note": "F* + SiHCl(CH₃)₂ → Cl* + SiHF(CH₃)₂. Si goes to a terminal F of the same Hf atom. In r²SCAN+rVV10 this path's own products lie 0.5 eV above the saddle. It's on the prepared surface, which can rebuild to a lower form. Its path ends far above the lowest product."}, {"member": "SnCl₂", "note": "F* + SnCl₂ → Cl* + SnFCl. Sn goes to a bridging F of the same Hf atom. In r²SCAN+rVV10 this path's own products lie 2.6 eV above the saddle. In r²SCAN+rVV10 another proposed path, which wasn't followed, has a saddle 0.5 eV lower. It's on the prepared surface, which can rebuild to a lower form. Its path ends far above the lowest product."}, {"member": "SnCl₄", "note": "F* + SnCl₄ → Cl* + SnFCl₃. Sn goes to a bridging F that isn't bonded to that Hf atom. The path starts after a move of one of the surface's F, whose barrier is unknown. In r²SCAN+rVV10 this path's own products lie 0.5 eV above the saddle. In r²SCAN+rVV10 another proposed path, which the kept run didn't follow, has a saddle 0.2 eV lower. Its path's highest saddle is another motion's. It's on the prepared surface, which can rebuild to a lower form. In r²SCAN+rVV10 it is the leaving molecule's desorption (with any later settling of the surface), after the exchange, from the most strongly bound state that a separate search found, into which no path was calculated. Along the path alone it's 1.30 eV. Its own record lists a doubt.", "r²SCAN+rVV10": 1.51, "HSE06-D3(BJ)": 1.56, "rev-vdW-DF2": 1.14, "RPBE": 1.5, "ωB97M-V": 1.53}, {"member": "TiCl₄", "note": "F* + TiCl₄ → Cl* + TiFCl₃. Ti goes to a bridging F that isn't bonded to that Hf atom. The path starts after a move of one of the surface's F, whose barrier is unknown. In r²SCAN+rVV10 this path's own products lie 0.4 eV above the saddle. No path was converged up to one of its minima, so a higher saddle may lie there. Once the gas had left, the ligand moved to another atom. Its path's highest saddle is another motion's. It's on the prepared surface, which can rebuild to a lower form. In r²SCAN+rVV10 it is the leaving molecule's desorption (with any later settling of the surface), after the exchange, from the most strongly bound state that a separate search found, into which no path was calculated. Along the path alone it's 1.10 eV. Its own record lists a doubt.", "r²SCAN+rVV10": 1.3, "HSE06-D3(BJ)": 1.37, "rev-vdW-DF2": 0.88, "RPBE": 1.62, "ωB97M-V": 1.33}], "agreement": {"margin": 0.03, "all methods but RPBE": {"on_each_member's_sign": {"agree": 7, "disagree": 0}, "on_each_pair's_order": {"agree": 20, "disagree": 1}}, "all methods": {"on_each_member's_sign": {"agree": 7, "disagree": 0}, "on_each_pair's_order": {"agree": 7, "disagree": 13, "too_close_to_tell": 1}}, "HSE06-D3(BJ) against r²SCAN+rVV10": {"on_each_member's_sign": {"agree": 7, "disagree": 0}, "on_each_pair's_order": {"agree": 21, "disagree": 0}, "mean_difference": -0.02, "mean_absolute_difference_as_percent_of_the_mean_size": 3.8, "mean_absolute_difference_in_changes_between_members_as_percent_of_their_mean_size": 18.1}, "rev-vdW-DF2 against r²SCAN+rVV10": {"on_each_member's_sign": {"agree": 7, "disagree": 0}, "on_each_pair's_order": {"agree": 20, "disagree": 1}, "mean_difference": -0.326, "mean_absolute_difference_as_percent_of_the_mean_size": 21.9, "mean_absolute_difference_in_changes_between_members_as_percent_of_their_mean_size": 24.9}, "ωB97M-V against r²SCAN+rVV10": {"on_each_member's_sign": {"agree": 7, "disagree": 0}, "on_each_pair's_order": {"agree": 21, "disagree": 0}, "mean_difference": -0.00143, "mean_absolute_difference_as_percent_of_the_mean_size": 1.8, "mean_absolute_difference_in_changes_between_members_as_percent_of_their_mean_size": 8.0}, "RPBE against r²SCAN+rVV10": {"on_each_member's_sign": {"agree": 7, "disagree": 0}, "on_each_pair's_order": {"agree": 8, "disagree": 12, "too_close_to_tell": 1}, "mean_difference": -0.437, "mean_absolute_difference_as_percent_of_the_mean_size": 35.5, "mean_absolute_difference_in_changes_between_members_as_percent_of_their_mean_size": 144.5}}}, {"quantity": "the saddle's energy from the gas, in eV", "methods_and_checks": ["A model of a step in thermal atomic layer etching. Materials and reagents are varied systematically, so this pair needn't be a known or workable etch. A star marks what is bound to the surface. Each gas is the one written molecule, though some would condense or form dimers, as those of Al and Ga do strongly. Plane-wave PAW DFT on slabs in the DFT code, with no zero-point terms. A learned potential proposed the structures, r²SCAN+rVV10 converged them, and any other method is a single point on those. This sort missed our check against the temperatures at which chlorosilanes begin to exchange Cl for F on fluoride powders, which tests only an order. Over 14 cases, the path's highest point over the free reagent in r²SCAN+rVV10 put 16 of 22 like pairs (73%) in the measured order, where the mark was 75% and chance gives 50%. No other reagent or sort of surface was tested. Si(CH₃)₄, which doesn't react, lay above SiCl₄ on 5 of the 5 fluorides that have both values, where the mark was 5 of 6. No single step's measured barrier was found. RPBE has no dispersion term, so can put a state that dispersion binds, as it does a large adsorbed molecule, far too high. The methods' agreement is therefore also counted without it. A search with twice the effort and another seed led DFT to a highest saddle or a product over 0.1 eV lower in 8 of 28 repeated cases (by up to 1.19 eV), and to another sort of outcome in 3. On bare oxides alone, it found a lower one in 4 of 7. "], "members": [{"member": "AlCl(CH₃)₂", "note": "F* + AlCl(CH₃)₂ → Cl* + AlF(CH₃)₂. Al goes to a bridging F that isn't bonded to that Hf atom. In r²SCAN+rVV10 this path's own products lie 0.8 eV above the saddle. In r²SCAN+rVV10 another proposed path, which the kept run didn't follow, has a saddle 0.6 eV lower. Once the gas had left, the ligand moved to another atom. It's on the prepared surface, which can rebuild to a lower form. Its own record lists a doubt. ", "r²SCAN+rVV10": -0.71, "HSE06-D3(BJ)": -0.72, "rev-vdW-DF2": -0.41, "RPBE": 0.93, "ωB97M-V": -0.79}, {"member": "AlCl₂(CH₃)", "note": "No reliable value was found."}, {"member": "AlCl₃", "note": "F* + AlCl₃ → Cl* + AlFCl₂. Al goes to a bridging F of the same Hf atom. It's on the prepared surface, which can rebuild to a lower form. The path rises with no saddle."}, {"member": "BCl₃", "note": "No reliable value was found."}, {"member": "CCl₄", "note": "F* + CCl₄ → Cl* + CFCl₃. C goes to a terminal F of the same Hf atom. On its way CCl₃ is held as a cation, with a Bader charge of +0.9. In r²SCAN+rVV10 this path's own products lie 0.5 eV above the saddle. In r²SCAN+rVV10 another proposed path, which wasn't followed, has a saddle 0.2 eV lower. It's on the prepared surface, which can rebuild to a lower form. Its own record lists a doubt.", "r²SCAN+rVV10": 0.55, "HSE06-D3(BJ)": 0.65, "rev-vdW-DF2": 0.75, "RPBE": 1.99, "ωB97M-V": 0.62}, {"member": "GaCl₃", "note": "F* + GaCl₃ → Cl* + GaFCl₂. Ga goes to a bridging F that isn't bonded to that Hf atom. The Ga–F bond is already made at the path's start, and its forming may have a barrier. The path starts after a move of one of the surface's F, whose barrier is unknown. In r²SCAN+rVV10 this path's own products lie 1.1 eV above the saddle. It's on the prepared surface, which can rebuild to a lower form. Its own record lists a doubt.", "r²SCAN+rVV10": -0.29, "HSE06-D3(BJ)": -0.34, "rev-vdW-DF2": 0.08, "RPBE": 1.24, "ωB97M-V": -0.3}, {"member": "GeCl₄", "note": "F* + GeCl₄ → Cl* + GeFCl₃. Ge goes to a terminal F of the same Hf atom. In r²SCAN+rVV10 this path's own products lie 0.8 eV above the saddle. It's on the prepared surface, which can rebuild to a lower form. Its own record lists a doubt.", "r²SCAN+rVV10": 0.57, "HSE06-D3(BJ)": 0.54, "rev-vdW-DF2": 0.76, "RPBE": 1.94, "ωB97M-V": 0.52}, {"member": "HCl", "note": "F* + HCl → Cl* + HF. H goes to a terminal F that isn't bonded to that Hf atom. Once the gas had left, the ligand moved to another atom. It's on the prepared surface, which can rebuild to a lower form. The path rises with no saddle."}, {"member": "NbCl₅", "note": "F* + NbCl₅ → Cl* + NbFCl₄. Nb goes to a bridging F of the same Hf atom. The path starts after a move of one of the surface's F, whose barrier is unknown. In r²SCAN+rVV10 this path's own products lie 0.8 eV above the saddle. It's on the prepared surface, which can rebuild to a lower form. Its own record lists a doubt.", "r²SCAN+rVV10": -0.12, "HSE06-D3(BJ)": -0.23, "rev-vdW-DF2": 0.21, "RPBE": 1.93, "ωB97M-V": -0.27}, {"member": "PCl₃", "note": "F* + PCl₃ → Cl* + PFCl₂. P goes to a terminal F of the same Hf atom. It's on the prepared surface, which can rebuild to a lower form. Its own record lists a doubt.", "r²SCAN+rVV10": 0.96, "HSE06-D3(BJ)": 1.02, "rev-vdW-DF2": 0.99, "RPBE": 2.01, "ωB97M-V": 0.98}, {"member": "SOCl₂", "note": "F* + SOCl₂ → Cl* + SOFCl. S goes to a bridging F that isn't bonded to that Hf atom. The path starts after a move of one of the surface's F, whose barrier is unknown. In r²SCAN+rVV10 this path's own products lie 0.2 eV above the saddle. No path was converged up to one of its minima, so a higher saddle may lie there. It's on the prepared surface, which can rebuild to a lower form. Its own record lists a doubt.", "r²SCAN+rVV10": 0.24, "HSE06-D3(BJ)": 0.15, "rev-vdW-DF2": 0.24, "RPBE": 0.95, "ωB97M-V": 0.22}, {"member": "SiCl(CH₃)₃", "note": "F* + SiCl(CH₃)₃ → Cl* + SiF(CH₃)₃. Si goes to a terminal F of the same Hf atom. In r²SCAN+rVV10 this path's own products lie 0.4 eV above the saddle. It's on the prepared surface, which can rebuild to a lower form. Its own record lists a doubt.", "r²SCAN+rVV10": 0.49, "HSE06-D3(BJ)": 0.44, "rev-vdW-DF2": 0.6, "RPBE": 1.71, "ωB97M-V": 0.43}, {"member": "SiCl₂(CH₃)₂", "note": "F* + SiCl₂(CH₃)₂ → Cl* + SiFCl(CH₃)₂. Si goes to a terminal F of the same Hf atom. In r²SCAN+rVV10 this path's own products lie 0.4 eV above the saddle. It's on the prepared surface, which can rebuild to a lower form. Its own record lists a doubt.", "r²SCAN+rVV10": 0.48, "HSE06-D3(BJ)": 0.44, "rev-vdW-DF2": 0.62, "RPBE": 1.79, "ωB97M-V": 0.4}, {"member": "SiCl₃(CH₃)", "note": "F* + SiCl₃(CH₃) → Cl* + SiFCl₂(CH₃). Si goes to a terminal F of the same Hf atom. In r²SCAN+rVV10 this path's own products lie 0.2 eV above the saddle. It's on the prepared surface, which can rebuild to a lower form. Its own record lists a doubt.", "r²SCAN+rVV10": 0.55, "HSE06-D3(BJ)": 0.5, "rev-vdW-DF2": 0.71, "RPBE": 1.89, "ωB97M-V": 0.48}, {"member": "SiCl₄", "note": "F* + SiCl₄ → Cl* + SiFCl₃. Si goes to a terminal F of the same Hf atom. It's on the prepared surface, which can rebuild to a lower form. Its own record lists a doubt.", "r²SCAN+rVV10": 0.66, "HSE06-D3(BJ)": 0.59, "rev-vdW-DF2": 0.81, "RPBE": 1.97, "ωB97M-V": 0.6}, {"member": "SiFCl₃", "note": "F* + SiFCl₃ → Cl* + SiF₂Cl₂. Si goes to a terminal F of the same Hf atom. In r²SCAN+rVV10 this path's own products lie 0.2 eV above the saddle. It's on the prepared surface, which can rebuild to a lower form. Its own record lists a doubt.", "r²SCAN+rVV10": 0.54, "HSE06-D3(BJ)": 0.51, "rev-vdW-DF2": 0.7, "RPBE": 1.76, "ωB97M-V": 0.5}, {"member": "SiF₂Cl₂", "note": "F* + SiF₂Cl₂ → Cl* + SiF₃Cl. Si goes to a terminal F of the same Hf atom. In r²SCAN+rVV10 this path's own products lie 0.2 eV above the saddle. It's on the prepared surface, which can rebuild to a lower form. Its own record lists a doubt.", "r²SCAN+rVV10": 0.53, "HSE06-D3(BJ)": 0.51, "rev-vdW-DF2": 0.7, "RPBE": 1.7, "ωB97M-V": 0.49}, {"member": "SiHCl(CH₃)₂", "note": "F* + SiHCl(CH₃)₂ → Cl* + SiHF(CH₃)₂. Si goes to a terminal F of the same Hf atom. In r²SCAN+rVV10 this path's own products lie 0.5 eV above the saddle. It's on the prepared surface, which can rebuild to a lower form. Its own record lists a doubt.", "r²SCAN+rVV10": 0.44, "HSE06-D3(BJ)": 0.38, "rev-vdW-DF2": 0.55, "RPBE": 1.59, "ωB97M-V": 0.39}, {"member": "SnCl₂", "note": "F* + SnCl₂ → Cl* + SnFCl. Sn goes to a bridging F of the same Hf atom. In r²SCAN+rVV10 this path's own products lie 2.6 eV above the saddle. In r²SCAN+rVV10 another proposed path, which wasn't followed, has a saddle 0.5 eV lower. It's on the prepared surface, which can rebuild to a lower form. Its path ends far above the lowest product."}, {"member": "SnCl₄", "note": "F* + SnCl₄ → Cl* + SnFCl₃. Sn goes to a bridging F that isn't bonded to that Hf atom. The path starts after a move of one of the surface's F, whose barrier is unknown. In r²SCAN+rVV10 this path's own products lie 0.5 eV above the saddle. In r²SCAN+rVV10 another proposed path, which the kept run didn't follow, has a saddle 0.2 eV lower. It's on the prepared surface, which can rebuild to a lower form. Its path's highest saddle is another motion's."}, {"member": "TiCl₄", "note": "F* + TiCl₄ → Cl* + TiFCl₃. Ti goes to a bridging F that isn't bonded to that Hf atom. The path starts after a move of one of the surface's F, whose barrier is unknown. In r²SCAN+rVV10 this path's own products lie 0.4 eV above the saddle. No path was converged up to one of its minima, so a higher saddle may lie there. Once the gas had left, the ligand moved to another atom. It's on the prepared surface, which can rebuild to a lower form. Its path's highest saddle is another motion's."}], "agreement": {"margin": 0.03, "all methods but RPBE": {"on_each_member's_sign": {"agree": 12, "disagree": 2}, "on_each_pair's_order": {"agree": 76, "disagree": 1, "too_close_to_tell": 14}}, "all methods": {"on_each_member's_sign": {"agree": 11, "disagree": 3}, "on_each_pair's_order": {"agree": 62, "disagree": 10, "too_close_to_tell": 19}}, "HSE06-D3(BJ) against r²SCAN+rVV10": {"on_each_member's_sign": {"agree": 14, "disagree": 0}, "on_each_pair's_order": {"agree": 79, "disagree": 1, "too_close_to_tell": 11}, "mean_difference": -0.0321, "mean_absolute_difference_as_percent_of_the_mean_size": 10.8, "mean_absolute_difference_in_changes_between_members_as_percent_of_their_mean_size": 13.0}, "rev-vdW-DF2 against r²SCAN+rVV10": {"on_each_member's_sign": {"agree": 12, "disagree": 2}, "on_each_pair's_order": {"agree": 80, "disagree": 0, "too_close_to_tell": 11}, "mean_difference": 0.173, "mean_absolute_difference_as_percent_of_the_mean_size": 33.9, "mean_absolute_difference_in_changes_between_members_as_percent_of_their_mean_size": 26.0}, "ωB97M-V against r²SCAN+rVV10": {"on_each_member's_sign": {"agree": 14, "disagree": 0}, "on_each_pair's_order": {"agree": 77, "disagree": 0, "too_close_to_tell": 14}, "mean_difference": -0.0443, "mean_absolute_difference_as_percent_of_the_mean_size": 11.2, "mean_absolute_difference_in_changes_between_members_as_percent_of_their_mean_size": 12.3}, "RPBE against r²SCAN+rVV10": {"on_each_member's_sign": {"agree": 11, "disagree": 3}, "on_each_pair's_order": {"agree": 65, "disagree": 9, "too_close_to_tell": 17}, "mean_difference": 1.32, "mean_absolute_difference_as_percent_of_the_mean_size": 259.6, "mean_absolute_difference_in_changes_between_members_as_percent_of_their_mean_size": 73.4}}}, {"quantity": "the adsorption energy, in eV", "methods_and_checks": ["A model of a step in thermal atomic layer etching. Materials and reagents are varied systematically, so this pair needn't be a known or workable etch. A star marks what is bound to the surface. Each gas is the one written molecule, though some would condense or form dimers, as those of Al and Ga do strongly. Plane-wave PAW DFT on slabs in the DFT code, with no zero-point terms. A learned potential proposed the structures, r²SCAN+rVV10 converged them, and any other method is a single point on those. This sort missed our check against the temperatures at which chlorosilanes begin to exchange Cl for F on fluoride powders, which tests only an order. Over 14 cases, the path's highest point over the free reagent in r²SCAN+rVV10 put 16 of 22 like pairs (73%) in the measured order, where the mark was 75% and chance gives 50%. No other reagent or sort of surface was tested. Si(CH₃)₄, which doesn't react, lay above SiCl₄ on 5 of the 5 fluorides that have both values, where the mark was 5 of 6. No single step's measured barrier was found. RPBE has no dispersion term, so can put a state that dispersion binds, as it does a large adsorbed molecule, far too high. The methods' agreement is therefore also counted without it. A search with twice the effort and another seed led DFT to a highest saddle or a product over 0.1 eV lower in 8 of 28 repeated cases (by up to 1.19 eV), and to another sort of outcome in 3. On bare oxides alone, it found a lower one in 4 of 7. "], "members": [{"member": "AlCl(CH₃)₂", "note": "F* + AlCl(CH₃)₂ → Cl* + AlF(CH₃)₂. The gas is bound as an adduct, by its Al to the surface's F. Once the gas had left, the ligand moved to another atom. It's on the prepared surface, which can rebuild to a lower form. Its own record lists a doubt.", "r²SCAN+rVV10": -1.47, "HSE06-D3(BJ)": -1.58, "rev-vdW-DF2": -1.16, "RPBE": 0.01, "ωB97M-V": -1.5}, {"member": "AlCl₂(CH₃)", "note": "F* + AlCl₂(CH₃) → Cl* + AlFCl(CH₃). The gas is bound as an adduct, by its Al to the surface's F. It's on the prepared surface, which can rebuild to a lower form. Its own record lists a doubt.", "r²SCAN+rVV10": -1.42, "HSE06-D3(BJ)": -1.54, "rev-vdW-DF2": -1.1, "RPBE": 0.05, "ωB97M-V": -1.44}, {"member": "AlCl₃", "note": "F* + AlCl₃ → Cl* + AlFCl₂. The gas is bound as an adduct, by its Al to the surface's F. It's on the prepared surface, which can rebuild to a lower form. Its own record lists a doubt.", "r²SCAN+rVV10": -1.42, "HSE06-D3(BJ)": -1.51, "rev-vdW-DF2": -1.09, "RPBE": -0.03, "ωB97M-V": -1.46}, {"member": "BCl₃", "note": "F* + BCl₃ → Cl* + BFCl₂. It's on the prepared surface, which can rebuild to a lower form. Its own record lists a doubt.", "r²SCAN+rVV10": -0.44, "HSE06-D3(BJ)": -0.51, "rev-vdW-DF2": -0.33, "RPBE": 0.33, "ωB97M-V": -0.48}, {"member": "CCl₄", "note": "F* + CCl₄ → Cl* + CFCl₃. It's on the prepared surface, which can rebuild to a lower form. Its own record lists a doubt.", "r²SCAN+rVV10": -0.47, "HSE06-D3(BJ)": -0.51, "rev-vdW-DF2": -0.35, "RPBE": 0.26, "ωB97M-V": -0.49}, {"member": "GaCl₃", "note": "F* + GaCl₃ → Cl* + GaFCl₂. The gas is bound as an adduct, by its Ga to the surface's F. It's on the prepared surface, which can rebuild to a lower form. Its own record lists a doubt.", "r²SCAN+rVV10": -1.0, "HSE06-D3(BJ)": -1.04, "rev-vdW-DF2": -0.65, "RPBE": 0.41, "ωB97M-V": -1.04}, {"member": "GeCl₄", "note": "F* + GeCl₄ → Cl* + GeFCl₃. It's on the prepared surface, which can rebuild to a lower form. Its own record lists a doubt.", "r²SCAN+rVV10": -0.49, "HSE06-D3(BJ)": -0.6, "rev-vdW-DF2": -0.36, "RPBE": 0.34, "ωB97M-V": -0.53}, {"member": "HCl", "note": "F* + HCl → Cl* + HF. Once the gas had left, the ligand moved to another atom. It's on the prepared surface, which can rebuild to a lower form. Its own record lists a doubt.", "r²SCAN+rVV10": -0.4, "HSE06-D3(BJ)": -0.42, "rev-vdW-DF2": -0.28, "RPBE": 0.25, "ωB97M-V": -0.36}, {"member": "NbCl₅", "note": "No reliable value was found."}, {"member": "PCl₃", "note": "F* + PCl₃ → Cl* + PFCl₂. It's on the prepared surface, which can rebuild to a lower form. Its own record lists a doubt.", "r²SCAN+rVV10": -0.56, "HSE06-D3(BJ)": -0.67, "rev-vdW-DF2": -0.34, "RPBE": 0.61, "ωB97M-V": -0.58}, {"member": "SOCl₂", "note": "F* + SOCl₂ → Cl* + SOFCl. It's on the prepared surface, which can rebuild to a lower form. Its own record lists a doubt.", "r²SCAN+rVV10": -0.72, "HSE06-D3(BJ)": -0.83, "rev-vdW-DF2": -0.48, "RPBE": 0.44, "ωB97M-V": -0.84}, {"member": "SiCl(CH₃)₃", "note": "F* + SiCl(CH₃)₃ → Cl* + SiF(CH₃)₃. It's on the prepared surface, which can rebuild to a lower form. Its own record lists a doubt.", "r²SCAN+rVV10": -0.61, "HSE06-D3(BJ)": -0.74, "rev-vdW-DF2": -0.48, "RPBE": 0.35, "ωB97M-V": -0.65}, {"member": "SiCl₂(CH₃)₂", "note": "F* + SiCl₂(CH₃)₂ → Cl* + SiFCl(CH₃)₂. It's on the prepared surface, which can rebuild to a lower form. Its own record lists a doubt.", "r²SCAN+rVV10": -0.57, "HSE06-D3(BJ)": -0.7, "rev-vdW-DF2": -0.44, "RPBE": 0.33, "ωB97M-V": -0.6}, {"member": "SiCl₃(CH₃)", "note": "F* + SiCl₃(CH₃) → Cl* + SiFCl₂(CH₃). It's on the prepared surface, which can rebuild to a lower form. Its own record lists a doubt.", "r²SCAN+rVV10": -0.49, "HSE06-D3(BJ)": -0.6, "rev-vdW-DF2": -0.37, "RPBE": 0.33, "ωB97M-V": -0.54}, {"member": "SiCl₄", "note": "F* + SiCl₄ → Cl* + SiFCl₃. It's on the prepared surface, which can rebuild to a lower form. Its own record lists a doubt.", "r²SCAN+rVV10": -0.46, "HSE06-D3(BJ)": -0.58, "rev-vdW-DF2": -0.35, "RPBE": 0.33, "ωB97M-V": -0.5}, {"member": "SiFCl₃", "note": "F* + SiFCl₃ → Cl* + SiF₂Cl₂. It's on the prepared surface, which can rebuild to a lower form. Its own record lists a doubt.", "r²SCAN+rVV10": -0.59, "HSE06-D3(BJ)": -0.65, "rev-vdW-DF2": -0.38, "RPBE": 0.51, "ωB97M-V": -0.63}, {"member": "SiF₂Cl₂", "note": "F* + SiF₂Cl₂ → Cl* + SiF₃Cl. It's on the prepared surface, which can rebuild to a lower form. Its own record lists a doubt.", "r²SCAN+rVV10": -0.55, "HSE06-D3(BJ)": -0.59, "rev-vdW-DF2": -0.35, "RPBE": 0.49, "ωB97M-V": -0.58}, {"member": "SiHCl(CH₃)₂", "note": "F* + SiHCl(CH₃)₂ → Cl* + SiHF(CH₃)₂. It's on the prepared surface, which can rebuild to a lower form. Its own record lists a doubt.", "r²SCAN+rVV10": -0.66, "HSE06-D3(BJ)": -0.8, "rev-vdW-DF2": -0.52, "RPBE": 0.37, "ωB97M-V": -0.66}, {"member": "SnCl₂", "note": "F* + SnCl₂ → Cl* + SnFCl. The gas is bound as an adduct, by its Sn to the surface's F. It's on the prepared surface, which can rebuild to a lower form. Its own record lists a doubt.", "r²SCAN+rVV10": -1.15, "HSE06-D3(BJ)": -1.29, "rev-vdW-DF2": -0.86, "RPBE": 0.23, "ωB97M-V": -1.21}, {"member": "SnCl₄", "note": "F* + SnCl₄ → Cl* + SnFCl₃. It's on the prepared surface, which can rebuild to a lower form. Its own record lists a doubt.", "r²SCAN+rVV10": -0.56, "HSE06-D3(BJ)": -0.69, "rev-vdW-DF2": -0.4, "RPBE": 0.39, "ωB97M-V": -0.6}, {"member": "TiCl₄", "note": "F* + TiCl₄ → Cl* + TiFCl₃. The gas is bound as an adduct, by its Ti to the surface's F. Once the gas had left, the ligand moved to another atom. It's on the prepared surface, which can rebuild to a lower form. Its own record lists a doubt.", "r²SCAN+rVV10": -0.97, "HSE06-D3(BJ)": -1.08, "rev-vdW-DF2": -0.43, "RPBE": 1.62, "ωB97M-V": -1.12}], "agreement": {"margin": 0.03, "all methods but RPBE": {"on_each_member's_sign": {"agree": 20, "disagree": 0}, "on_each_pair's_order": {"agree": 144, "disagree": 5, "too_close_to_tell": 41}}, "all methods": {"on_each_member's_sign": {"agree": 0, "disagree": 18, "too_close_to_tell": 2}, "on_each_pair's_order": {"agree": 77, "disagree": 77, "too_close_to_tell": 36}}, "HSE06-D3(BJ) against r²SCAN+rVV10": {"on_each_member's_sign": {"agree": 20, "disagree": 0}, "on_each_pair's_order": {"agree": 166, "disagree": 0, "too_close_to_tell": 24}, "mean_difference": -0.0965, "mean_absolute_difference_as_percent_of_the_mean_size": 12.9, "mean_absolute_difference_in_changes_between_members_as_percent_of_their_mean_size": 11.0}, "rev-vdW-DF2 against r²SCAN+rVV10": {"on_each_member's_sign": {"agree": 20, "disagree": 0}, "on_each_pair's_order": {"agree": 146, "disagree": 4, "too_close_to_tell": 40}, "mean_difference": 0.214, "mean_absolute_difference_as_percent_of_the_mean_size": 28.5, "mean_absolute_difference_in_changes_between_members_as_percent_of_their_mean_size": 31.9}, "ωB97M-V against r²SCAN+rVV10": {"on_each_member's_sign": {"agree": 20, "disagree": 0}, "on_each_pair's_order": {"agree": 168, "disagree": 0, "too_close_to_tell": 22}, "mean_difference": -0.0405, "mean_absolute_difference_as_percent_of_the_mean_size": 5.9, "mean_absolute_difference_in_changes_between_members_as_percent_of_their_mean_size": 9.8}, "RPBE against r²SCAN+rVV10": {"on_each_member's_sign": {"agree": 0, "disagree": 18, "too_close_to_tell": 2}, "on_each_pair's_order": {"agree": 78, "disagree": 72, "too_close_to_tell": 40}, "mean_difference": 1.13, "mean_absolute_difference_as_percent_of_the_mean_size": 150.8, "mean_absolute_difference_in_changes_between_members_as_percent_of_their_mean_size": 114.9}}}, {"quantity": "the reaction energy, in eV", "methods_and_checks": ["A model of a step in thermal atomic layer etching. Materials and reagents are varied systematically, so this pair needn't be a known or workable etch. A star marks what is bound to the surface. Each gas is the one written molecule, though some would condense or form dimers, as those of Al and Ga do strongly. Plane-wave PAW DFT on slabs in the DFT code, with no zero-point terms. A learned potential proposed the structures, r²SCAN+rVV10 converged them, and any other method is a single point on those. This sort missed our check against the temperatures at which chlorosilanes begin to exchange Cl for F on fluoride powders, which tests only an order. Over 14 cases, the path's highest point over the free reagent in r²SCAN+rVV10 put 16 of 22 like pairs (73%) in the measured order, where the mark was 75% and chance gives 50%. No other reagent or sort of surface was tested. Si(CH₃)₄, which doesn't react, lay above SiCl₄ on 5 of the 5 fluorides that have both values, where the mark was 5 of 6. No single step's measured barrier was found. RPBE has no dispersion term, so can put a state that dispersion binds, as it does a large adsorbed molecule, far too high. The methods' agreement is therefore also counted without it. A search with twice the effort and another seed led DFT to a highest saddle or a product over 0.1 eV lower in 8 of 28 repeated cases (by up to 1.19 eV), and to another sort of outcome in 3. On bare oxides alone, it found a lower one in 4 of 7. "], "members": [{"member": "AlCl(CH₃)₂", "note": "F* + AlCl(CH₃)₂ → Cl* + AlF(CH₃)₂. Once the gas had left, the ligand moved to another atom. It's on the prepared surface, which can rebuild to a lower form. Its own record lists a doubt. ", "r²SCAN+rVV10": 0.13, "HSE06-D3(BJ)": 0.01, "rev-vdW-DF2": 0.09, "RPBE": 0.25, "ωB97M-V": 0.11}, {"member": "AlCl₂(CH₃)", "note": "F* + AlCl₂(CH₃) → Cl* + AlFCl(CH₃). It's on the prepared surface, which can rebuild to a lower form. The surface after is in the lowest form that was found with the ligand on that atom, and not the path's own. Its own record lists a doubt.", "r²SCAN+rVV10": 0.19, "rev-vdW-DF2": 0.15, "RPBE": 0.33, "HSE06-D3(BJ)": 0.11, "ωB97M-V": 0.14}, {"member": "AlCl₃", "note": "F* + AlCl₃ → Cl* + AlFCl₂. It's on the prepared surface, which can rebuild to a lower form. Its own record lists a doubt. ", "r²SCAN+rVV10": 0.22, "HSE06-D3(BJ)": 0.12, "rev-vdW-DF2": 0.18, "RPBE": 0.31, "ωB97M-V": 0.2}, {"member": "BCl₃", "note": "F* + BCl₃ → Cl* + BFCl₂. It's on the prepared surface, which can rebuild to a lower form. The surface after is in the lowest form that was found with the ligand on that atom, and not the path's own. Its own record lists a doubt.", "r²SCAN+rVV10": -0.18, "rev-vdW-DF2": -0.14, "RPBE": 0.02, "HSE06-D3(BJ)": -0.26, "ωB97M-V": -0.23}, {"member": "CCl₄", "note": "F* + CCl₄ → Cl* + CFCl₃. It's on the prepared surface, which can rebuild to a lower form. The surface after is in the lowest form that was found with the ligand on that atom, and not the path's own. Its own record lists a doubt.", "r²SCAN+rVV10": 0.16, "rev-vdW-DF2": 0.25, "RPBE": 0.34, "HSE06-D3(BJ)": 0.09, "ωB97M-V": 0.16}, {"member": "GaCl₃", "note": "F* + GaCl₃ → Cl* + GaFCl₂. It's on the prepared surface, which can rebuild to a lower form. Its own record lists a doubt.", "r²SCAN+rVV10": 0.78, "HSE06-D3(BJ)": 0.71, "rev-vdW-DF2": 0.75, "RPBE": 0.89, "ωB97M-V": 0.75}, {"member": "GeCl₄", "note": "F* + GeCl₄ → Cl* + GeFCl₃. It's on the prepared surface, which can rebuild to a lower form. The surface after is in the lowest form that was found with the ligand on that atom, and not the path's own. Its own record lists a doubt.", "r²SCAN+rVV10": 0.5, "rev-vdW-DF2": 0.53, "RPBE": 0.66, "HSE06-D3(BJ)": 0.45, "ωB97M-V": 0.48}, {"member": "HCl", "note": "F* + HCl → Cl* + HF. Once the gas had left, the ligand moved to another atom. It's on the prepared surface, which can rebuild to a lower form. Its own record lists a doubt. ", "r²SCAN+rVV10": 0.46, "HSE06-D3(BJ)": 0.26, "rev-vdW-DF2": 0.45, "RPBE": 0.64, "ωB97M-V": 0.41}, {"member": "NbCl₅", "note": "F* + NbCl₅ → Cl* + NbFCl₄. It's on the prepared surface, which can rebuild to a lower form. The surface after is in the lowest form that was found with the ligand on that atom, and not the path's own. r²SCAN+rVV10 chose that product, and in RPBE the path's own is lower. Its own record lists a doubt.", "r²SCAN+rVV10": 0.18, "rev-vdW-DF2": 0.19, "RPBE": 0.3, "HSE06-D3(BJ)": 0.14, "ωB97M-V": 0.1}, {"member": "PCl₃", "note": "F* + PCl₃ → Cl* + PFCl₂. It's on the prepared surface, which can rebuild to a lower form. The surface after is in the lowest form that was found with the ligand on that atom, and not the path's own. Its own record lists a doubt.", "r²SCAN+rVV10": 0.12, "rev-vdW-DF2": 0.17, "RPBE": 0.33, "HSE06-D3(BJ)": 0.05, "ωB97M-V": 0.03}, {"member": "SOCl₂", "note": "F* + SOCl₂ → Cl* + SOFCl. It's on the prepared surface, which can rebuild to a lower form. Its own record lists a doubt. ", "r²SCAN+rVV10": 0.4, "HSE06-D3(BJ)": 0.26, "rev-vdW-DF2": 0.44, "RPBE": 0.54, "ωB97M-V": 0.27}, {"member": "SiCl(CH₃)₃", "note": "F* + SiCl(CH₃)₃ → Cl* + SiF(CH₃)₃. It's on the prepared surface, which can rebuild to a lower form. The surface after is in the lowest form that was found with the ligand on that atom, and not the path's own. Its own record lists a doubt.", "r²SCAN+rVV10": 0.03, "rev-vdW-DF2": 0.05, "RPBE": 0.22, "HSE06-D3(BJ)": -0.02, "ωB97M-V": 0.0}, {"member": "SiCl₂(CH₃)₂", "note": "F* + SiCl₂(CH₃)₂ → Cl* + SiFCl(CH₃)₂. It's on the prepared surface, which can rebuild to a lower form. The surface after is in the lowest form that was found with the ligand on that atom, and not the path's own. Its own record lists a doubt.", "r²SCAN+rVV10": -0.05, "rev-vdW-DF2": -0.01, "RPBE": 0.15, "HSE06-D3(BJ)": -0.09, "ωB97M-V": -0.08}, {"member": "SiCl₃(CH₃)", "note": "F* + SiCl₃(CH₃) → Cl* + SiFCl₂(CH₃). It's on the prepared surface, which can rebuild to a lower form. The surface after is in the lowest form that was found with the ligand on that atom, and not the path's own. Its own record lists a doubt.", "r²SCAN+rVV10": -0.09, "rev-vdW-DF2": -0.05, "RPBE": 0.11, "HSE06-D3(BJ)": -0.14, "ωB97M-V": -0.12}, {"member": "SiCl₄", "note": "F* + SiCl₄ → Cl* + SiFCl₃. It's on the prepared surface, which can rebuild to a lower form. The surface after is in the lowest form that was found with the ligand on that atom, and not the path's own. Its own record lists a doubt.", "r²SCAN+rVV10": -0.12, "rev-vdW-DF2": -0.07, "RPBE": 0.1, "HSE06-D3(BJ)": -0.16, "ωB97M-V": -0.14}, {"member": "SiFCl₃", "note": "F* + SiFCl₃ → Cl* + SiF₂Cl₂. It's on the prepared surface, which can rebuild to a lower form. The surface after is in the lowest form that was found with the ligand on that atom, and not the path's own. Its own record lists a doubt.", "r²SCAN+rVV10": -0.13, "rev-vdW-DF2": -0.08, "RPBE": 0.09, "HSE06-D3(BJ)": -0.18, "ωB97M-V": -0.16}, {"member": "SiF₂Cl₂", "note": "F* + SiF₂Cl₂ → Cl* + SiF₃Cl. It's on the prepared surface, which can rebuild to a lower form. The surface after is in the lowest form that was found with the ligand on that atom, and not the path's own. Its own record lists a doubt.", "r²SCAN+rVV10": -0.13, "rev-vdW-DF2": -0.09, "RPBE": 0.09, "HSE06-D3(BJ)": -0.2, "ωB97M-V": -0.16}, {"member": "SiHCl(CH₃)₂", "note": "F* + SiHCl(CH₃)₂ → Cl* + SiHF(CH₃)₂. It's on the prepared surface, which can rebuild to a lower form. The surface after is in the lowest form that was found with the ligand on that atom, and not the path's own. Its own record lists a doubt.", "r²SCAN+rVV10": 0.03, "rev-vdW-DF2": 0.05, "RPBE": 0.23, "HSE06-D3(BJ)": -0.02, "ωB97M-V": 0.0}, {"member": "SnCl₂", "note": "F* + SnCl₂ → Cl* + SnFCl. It's on the prepared surface, which can rebuild to a lower form. The surface after is in the lowest form that was found with the ligand on that atom, and not the path's own. Its own record lists a doubt.", "r²SCAN+rVV10": 0.67, "rev-vdW-DF2": 0.65, "RPBE": 0.79, "HSE06-D3(BJ)": 0.62, "ωB97M-V": 0.63}, {"member": "SnCl₄", "note": "F* + SnCl₄ → Cl* + SnFCl₃. It's on the prepared surface, which can rebuild to a lower form. Its own record lists a doubt.", "r²SCAN+rVV10": 0.75, "HSE06-D3(BJ)": 0.71, "rev-vdW-DF2": 0.74, "RPBE": 0.86, "ωB97M-V": 0.74}, {"member": "TiCl₄", "note": "F* + TiCl₄ → Cl* + TiFCl₃. Once the gas had left, the ligand moved to another atom. It's on the prepared surface, which can rebuild to a lower form. Its own record lists a doubt. ", "r²SCAN+rVV10": 0.13, "HSE06-D3(BJ)": 0.01, "rev-vdW-DF2": 0.13, "RPBE": 0.21, "ωB97M-V": 0.09}], "agreement": {"margin": 0.03, "all methods but RPBE": {"on_each_member's_sign": {"agree": 15, "disagree": 0, "too_close_to_tell": 6}, "on_each_pair's_order": {"agree": 178, "disagree": 5, "too_close_to_tell": 27}}, "all methods": {"on_each_member's_sign": {"agree": 10, "disagree": 5, "too_close_to_tell": 6}, "on_each_pair's_order": {"agree": 175, "disagree": 6, "too_close_to_tell": 29}}, "HSE06-D3(BJ) against r²SCAN+rVV10": {"on_each_member's_sign": {"agree": 17, "disagree": 0, "too_close_to_tell": 4}, "on_each_pair's_order": {"agree": 188, "disagree": 0, "too_close_to_tell": 22}, "mean_difference": -0.0752, "mean_absolute_difference_as_percent_of_the_mean_size": 29.0, "mean_absolute_difference_in_changes_between_members_as_percent_of_their_mean_size": 12.5}, "rev-vdW-DF2 against r²SCAN+rVV10": {"on_each_member's_sign": {"agree": 18, "disagree": 0, "too_close_to_tell": 3}, "on_each_pair's_order": {"agree": 187, "disagree": 1, "too_close_to_tell": 22}, "mean_difference": 0.0157, "mean_absolute_difference_as_percent_of_the_mean_size": 13.0, "mean_absolute_difference_in_changes_between_members_as_percent_of_their_mean_size": 12.5}, "ωB97M-V against r²SCAN+rVV10": {"on_each_member's_sign": {"agree": 18, "disagree": 0, "too_close_to_tell": 3}, "on_each_pair's_order": {"agree": 190, "disagree": 0, "too_close_to_tell": 20}, "mean_difference": -0.0395, "mean_absolute_difference_as_percent_of_the_mean_size": 15.2, "mean_absolute_difference_in_changes_between_members_as_percent_of_their_mean_size": 8.8}, "RPBE against r²SCAN+rVV10": {"on_each_member's_sign": {"agree": 13, "disagree": 5, "too_close_to_tell": 3}, "on_each_pair's_order": {"agree": 182, "disagree": 0, "too_close_to_tell": 28}, "mean_difference": 0.162, "mean_absolute_difference_as_percent_of_the_mean_size": 62.6, "mean_absolute_difference_in_changes_between_members_as_percent_of_their_mean_size": 16.1}}}]}